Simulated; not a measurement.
{"formula": "BaCuP2", "space_group": "Cmcm", "property": "plasma frequency and Fermi velocity", "method": {"name": "r²SCAN", "program": "The DFT code and BoltzTraP2 26.3.1", "known_error": "In our tests on 28 metals, its plasma frequencies missed the measured ones by 13% in the median and were mostly too high, most of all in the magnets Fe and FeSn, at 1.7 and 2.6 times the measured."}, "notes": ["BoltzTraP2 interpolated the bands from 572 irreducible k-points. The sums over the Fermi surface are at 300 K, without spin–orbit coupling. The plasma frequency is Drude's, unscreened. All electrons are taken to have one mean free path λ, which isn't calculated. Correlations that make electrons heavier are left out."], "structure": {"cell": {"a": 4.69, "b": 16.43, "c": 4.254}, "sites": [["Ba", "4c", 0, 0.1039, 0.25], ["Cu", "4c", 0, 0.3117, 0.25], ["P", "4c", 0, 0.4663, 0.25], ["P", "4c", 0, 0.751, 0.25]], "relaxed_in": "r²SCAN", "starting_structure": "a calculated one from the Alexandria database"}, "values": {"plasma_frequency_eV": 4.83, "rms_fermi_velocity_1e5_m_per_s": 8.23, "resistivity_times_mean_free_path_1e-16_ohm_m2": 18.4, "lowest_plasma_frequency_eV": 0.94, "highest_plasma_frequency_eV": 6.34, "resistivity_times_mean_free_path_along_best_axis_1e-16_ohm_m2": 11.0, "resistivity_times_mean_free_path_along_worst_axis_1e-16_ohm_m2": 300}, "ground_state": {"method": "r²SCAN", "program": "dft", "energy_above_hull_meV_per_atom": 102, "magnetic_order": "none"}, "notes_on_the_results": {"notes": ["The plasma frequency is 6.34 eV along c, 5.39 along a and 0.94 along b, with a root mean square of 4.83. On their own k-mesh, these sums have 0.27 states per eV and atom at the Fermi level.", "The resistivity times λ is 11.0 × 10⁻¹⁶ Ω m² along c, 14.6 along a and 300 along b, with a harmonic mean of 18.4."]}, "run_times": {"this_property": ["r²SCAN single point with band energies (8 atoms, 270 k-points, bands at 88 k-points): 17 s on 4 vCPUs (AMD EPYC).", "r²SCAN single point with band energies, 4 runs (8 atoms, 270 k-points): from 8 s (bands at 224 k-points) to 11 s (bands at 320 k-points) on 16 vCPUs (AMD EPYC), summing to 40 s.", "BoltzTraP2, band interpolation and Boltzmann transport, 3 runs (8 atoms, 5 bands): from 6 s (88 irreducible k-points) to 6 s (572 irreducible k-points) on 4 vCPUs (Intel Xeon), summing to 18 s.", "Together these used 13 vCPU-minutes."]}}